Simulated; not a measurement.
{"formula": "Ti2AuZn6", "space_group": "Cmmm", "property": "relaxed structure and formation energy", "method": {"name": "r²SCAN", "program": "dft", "known_error": "On alloys and other crystals with few anions or none in our tests, it missed measured formation enthalpies by 0.05 eV per atom and volumes by 1.5% on average. Its competing phases and elements may have used any of our builds. Put on one zero, their energies agreed within 0.13 meV per atom in nine of ten, but about one magnetic run in fifty ended in another state."}, "notes": ["A learned potential took the relaxation's first steps, and DFT finished it. No distortion of lower symmetry was looked for, except any that an order of spins or orbitals brings, so the crystal may be unstable against one.", "The values with spin–orbit coupling rest on a further run, with no atom moved and the spins started along c. All the others leave it out.", "The hull is built from a list of measured and predicted phases of these elements, in the same method. Most of those were relaxed by a learned potential and then loosely by DFT, which in a few left the potential's cell as it was.", "In our tests the cohesive energies of 22 transition metals missed by 0.4 eV per atom on average, and a compound carries its elements' errors in proportion.", "The states at the Fermi level are averaged over about 0.1 eV.", "A label such as Zn1 counts that element's sites, in the structure's order.", "The formation energy is relative to ω-Ti (lower in r²SCAN than its usual form), fcc Au and hcp Zn.", "Our list of phases has no other structure of this formula, so none was compared."], "caution": "Some of these results are doubtful; see the notes after them.", "values": {"formation_energy_eV_per_atom": -0.168, "energy_above_hull_meV_per_atom": 95, "cohesive_energy_eV_per_atom": 2.57, "band_gap_eV": 0.0, "states_at_fermi_level_per_eV_per_atom": 0.47, "unenhanced_sommerfeld_coefficient_mJ_per_K2_per_mol_of_atoms": 1.11, "density_g_per_cm3": 8.25, "volume_Å3_per_atom": 15.33, "magnetic_order": "antiferromagnetic", "kind_of_order_is_decided_in_this_method": false, "net_moment_μB_per_formula_unit": 0.0, "formation_energy_with_spin_orbit_eV_per_atom": -0.177, "band_gap_with_spin_orbit_eV": 0.0, "states_at_fermi_level_with_spin_orbit_per_eV_per_atom": 0.48, "dimensions_of_bonding": 3, "is_polar": false, "nearest_neighbours_Å": {"Zn–Zn": 2.38, "Au–Zn": 2.56, "Ti–Zn": 2.78}, "neighbours": {"Ti": "12 Zn (10 at 2.78 to 2.97 and 2 at 3.36 Å), 2 Au at 3.01 Å and 2 Ti at 3.36 Å", "Au": "8 Zn (4 at 2.56 and 4 at 2.75 Å) and 4 Ti at 3.01 Å [cuboctahedron]", "Zn1": "5 Zn (4 at 2.52 and 1 at 2.71 Å), 2 Au at 2.75 Å and 4 Ti (2 at 2.97 and 2 at 3.36 Å)", "Zn2": "4 Zn (1 at 2.38, 1 at 2.45 and 2 at 2.52 Å), 1 Au at 2.56 Å and 4 Ti (2 at 2.78 and 2 at 2.93 Å)"}, "shortest_distances_of_other_pairs_Å": {"Au–Au": 3.96}, "lowest_mixture_of_other_formulas": [{"formula": "TiZn2", "space_group": "P6_3/mmc", "share_of_atoms": 0.583, "formation_energy_eV_per_atom": -0.29, "structure_is_from": "the Materials Project"}, {"formula": "AuZn3", "space_group": "Pm-3n", "share_of_atoms": 0.333, "formation_energy_eV_per_atom": -0.18, "structure_is_from": "the Materials Project"}, {"formula": "TiAuZn", "space_group": "P6_3/mmc", "share_of_atoms": 0.083, "formation_energy_eV_per_atom": -0.401, "structure_is_by_analogy": true}], "energy_above_that_mixture_meV_per_atom": 95}, "structure": {"cell": {"a": 6.52, "b": 10.686, "c": 3.959}, "sites": [["Ti", "4i", 0, 0.2875, 0], ["Au", "2c", 0.5, 0, 0.5], ["Zn", "4g", 0.2075, 0, 0], ["Zn", "8q", 0.1881, 0.1453, 0.5]], "relaxed_in": "r²SCAN", "before_relaxation": {"source": "a calculated one from the Alexandria database", "space_group": "Cmmm", "cell": {"a": 6.605, "b": 10.901, "c": 3.959}, "sites": [["Ti", "4i", 0, 0.2885, 0], ["Au", "2c", 0.5, 0, 0.5], ["Zn", "4g", 0.2066, 0, 0], ["Zn", "8q", 0.1878, 0.1461, 0.5]]}}, "notes_on_the_results": {"notes": ["The magnetic order is undecided, since the lowest states are too close to rank with confidence. Only some starts reach its moments, and DFT often gives such a metal moments that the real one lacks, so this one's may not be real."]}, "run_times": {"relaxation_and_ground_state": ["The learned potential PET-MAD, first guess at the structure, which DFT may not use (9 atoms): 11 s on 4 vCPUs (AMD EPYC).", "r²SCAN single point, 11 runs (9 atoms): from 8 s (288 k-points, light settings) to 38 s (240 k-points, spin-polarised, light settings) on 4 vCPUs, summing to 3.6 min.", "r²SCAN single point, 11 runs (18 atoms, spin-polarised): from 11 s (120 k-points, light settings) to 54 s (144 k-points, light settings) on 16 vCPUs, summing to 3.6 min.", "r²SCAN relaxation, 5 runs: from 7 s (9 atoms, 288 k-points, 5 steps) to 79 s (18 atoms, 384 k-points, spin-polarised, 5 steps) on 16 vCPUs, summing to 2.0 min.", "r²SCAN single point with band energies (18 atoms, 384 k-points, bands at 141 k-points, spin-polarised): 49 s on 16 vCPUs (AMD EPYC).", "r²SCAN single point with density of states (18 atoms, 75 k-points, 600-point k-mesh for the density of states, spin-polarised): 22 s on 16 vCPUs (AMD EPYC).", "r²SCAN+SOC single point with density of states (18 atoms, 75 k-points, 600-point k-mesh for the density of states): 1.8 min on 16 vCPUs (Intel Xeon).", "Together these used 2.5 vCPU-hours."]}}